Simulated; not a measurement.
{"formula": "FeSbO2Br", "space_group": "P2_1", "property": "effective masses", "method": {"name": "r²SCAN+U+rVV10 without spin–orbit coupling or phonons, as the bare bands' conductivity masses, averaged over each edge's carriers at 300 K", "program": "The DFT code and BoltzTraP2 26.3.1"}, "notes": ["A carrier's mass is the harmonic mean over directions.", "The distance to the next band is the least at one k-point, among the states within 0.1 eV of the edge.", "The masses are averaged over magnetic domains.", "The moments are held in their order, which a real crystal may have lost at 300 K. Another order, even of nearly the same energy, can halve or double a heavy mass.", "These masses can depend strongly on the U, and with the same U two codes differed by a quarter in one of our tests. Real carriers in such a crystal may hop as small polarons, which are left out.", "The remaining notes are on the crystal's structure and ground state.", "In our tests on oxides, the gap in r²SCAN with a U missed measured ones by 0.5 eV on average, and was about as often too wide as too narrow.", "r²SCAN+U+rVV10 can choose the wrong magnetic order, or give one to a crystal that really has none.", "With a U, an order of the d orbitals can distort a crystal far more than it really does."], "caution": "Some of these results are doubtful; see the notes after them.", "values": {"electron_mass_mₑ": 12, "electron_masses_by_direction_mₑ": {"at 16° from c": 8.3, "at 16° from the normal to the bc plane": 13, "along b": 20}, "electron_density_of_states_mass_mₑ": 9.7, "effective_density_of_conduction_states_at_300_K_per_cm3": 7.5e+20, "distance_to_the_next_conduction_band_of_its_spin_eV": 0.07, "hole_mass_mₑ": 2.6, "hole_masses_by_direction_mₑ": {"at 19° from the normal to the bc plane": 1.4, "at 19° from c": 3.5, "along b": 6.1}, "hole_density_of_states_mass_mₑ": 4.3, "effective_density_of_valence_states_at_300_K_per_cm3": 2.2e+20, "distance_to_the_next_valence_band_of_its_spin_eV": 0.32}, "structure": {"cell": {"a": 6.112, "b": 3.835, "c": 7.529, "beta": 103.96}, "sites": [["Fe", "2a", 0.1582, 0, 0.4225], ["Sb", "2a", 0.1745, 0.9942, 0.8998], ["O", "2a", 0.0202, 0.4911, 0.3604], ["O", "2a", 0.0196, 0.4938, 0.8974], ["Br", "2a", 0.4622, 0.4882, 0.6834]], "relaxed_in": "r²SCAN+U+rVV10 (U = 2.5 eV on Fe)", "starting_structure": "a calculated one from the Alexandria database"}, "ground_state": {"method": "r²SCAN+U+rVV10", "program": "dft", "energy_above_hull_meV_per_atom": 50, "magnetic_order": "antiferromagnetic"}, "notes_on_the_results": {"notes": ["The magnetic cell is twice as large as the crystal's primitive cell. That folds the bands, so the next band can be the same one, brought from another wavevector.", "The remaining notes are on the crystal's structure and ground state.", "The crystal's structure is within 0.1 Å of space group P2_1/m.", "The crystal's relaxation began in space group P2_1/m with 10 atoms in the primitive cell, and didn't keep that symmetry."], "on_the_method": {"known_error": "We have no test on magnets or on bands as narrow as its electrons', whose masses depend strongly on the functional and the U, and whose real carriers often hop as small polarons."}}, "run_times": {"this_property": ["r²SCAN+U+rVV10 single point with band energies, 6 runs (20 atoms, 120 k-points, spin-polarised): from 29 s (bands at 1 k-point) to 5.0 min (bands at 288 k-points) on 16 vCPUs (Intel Xeon), summing to 18 min.", "BoltzTraP2, band interpolation and Boltzmann transport (20 atoms, 14 bands, 596 irreducible k-points): 8 s on 4 vCPUs (AMD EPYC).", "Together these used 4.7 vCPU-hours."]}}